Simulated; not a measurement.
{"formula": "CuAl2AsSe2", "space_group": "I-4m2", "property": "second-order optical susceptibility", "method": {"name": "r²SCAN perturbation theory to third order, for the electrons at low frequency with the ions held", "program": "The DFT code for the response for the crystal's structure, with our own scripts for the figures over directions", "known_error": "In our tests on CdTe, ZnGeP₂, GaAs and ZnO, whose gaps in r²SCAN are under 1.5 eV, the largest entries were 1.2, 1.2, 1.35 and 3.2 times those measured with infrared light (ZnO's by Zu et al., arXiv:2304.14532), and a smaller entry was far rougher."}, "notes": ["The response has local fields but no excitons, and keeps r²SCAN's own gap, which is about 1.2 eV on its k-mesh, though a mesh can miss the band edges.", "d is half of χ⁽²⁾, in Voigt's notation with x, y and z along a, b and c. Symmetry, and Kleinman's at low frequency, gives the entries that aren't listed, and all change sign in the inverted crystal.", "A powder's d is Kurtz and Perry's root mean square over orientations, which ignores phase matching. The largest d is a size, without its sign.", "Copper's filled 3d levels lie too high in r²SCAN, which often makes the gap far too narrow, so the electrons' response may be several times too large.", "The remaining notes are on the crystal's structure and ground state.", "r²SCAN puts Cu's and Ag's filled d levels too high, so such a compound's gap is typically 0.6 to 1.1 eV too narrow, and can close."], "values": {"powder_d_pm_per_V": 1.9, "largest_d_with_pump_and_harmonic_polarised_alike_pm_per_V": 2.59, "light_polarised_for_that_d": "at θ = 55° from z and φ = 0° from x", "d_pm_per_V": {"d31": 2.24}, "refractive_indices_for_light_polarised": {"across c": 2.701, "along c": 2.748}, "miller_ratio_pm_per_V": 0.007}, "structure": {"cell": {"a": 3.954, "c": 16.907}, "sites": [["Cu", "2a", 0, 0, 0], ["Al", "4e", 0, 0, 0.3344], ["As", "2c", 0, 0.5, 0.25], ["Se", "4f", 0, 0.5, 0.5819]], "relaxed_in": "r²SCAN", "starting_structure": "a calculated one, made by putting other elements into a structure from the Materials Project or the Crystallography Open Database and relaxing it with the learned potential PET-OMat"}, "ground_state": {"method": "r²SCAN", "program": "dft", "energy_above_hull_meV_per_atom": 13, "magnetic_order": "none"}, "notes_on_the_results": {"notes": ["Miller's ratio is the powder's d over the cube of the mean linear susceptibility. The run bounds its own numerical error at 0.03 pm/V in an entry of d, which leaves out the errors of the cutoff and the PAW data.", "The structure was relaxed with older ones."]}, "run_times": {"this_property": ["r²SCAN DFPT Raman tensors and χ⁽²⁾ with their ground state (6 atoms, 64 k-points, further k-points of its own for the field's response): 2.9 min on 16 vCPUs (Intel Xeon)."]}}